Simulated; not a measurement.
{"series": "Wet etching of Si(OH)₂F–OSi(OH)₃, with no further water molecules", "what_changes": "the etchant", "about": "These values are gathered from the members' own records, and the series may have further members that aren't given here. A pair of members is compared in the methods that have both. The methods disagree on it if two put it in opposite orders, each by more than any stated margin, and it's otherwise too close to tell if one is within that margin. Signs are counted likewise. A percentage is null where the mean size is within the margin. Agreement between methods doesn't show that they're right.", "quantities": [{"quantity": "the free-energy barrier at 25 °C, in kJ/mol, as the largest rise from the separate reactants, their complex or an intermediate", "methods_and_checks": ["Each cluster is a free molecule, whose name gives the bond that breaks after a dash, or as atoms 1 and 2 of its SMILES, and one step's rate isn't a film's etch rate. The functionals' values are def2-TZVPD single points by PySCF 2.15.1, in SMD water unless another continuum is named, on B3LYP-D4's structures, which a learned potential proposed, and with B3LYP-D4's vibrations. Any CCSD(T) is Psi4 1.11's DLPNO, with MP2's correction to the basis limit and ωB97M-V's solvation. The separate reactants are the cluster alone, and the etchant with its waters, each at 1 mol/L but for water, which is pure. Every method's barrier is along the path whose top is the lowest found by ωB97M-V, though it may start from a minimum beside that path, and every method's highest free energy is on that same path, which needn't be the lowest by the other methods. These calculations missed their check against measurements. ωB97M-V's barriers are 13 kJ/mol (17%) off on average for molecules in water, and order 49 of 53 clearly different pairs rightly, but its differences are about as far off as the measured ones are large. Against films' etch rates it's 27 kJ/mol (30%) off for Si, Ge and their compounds, and 44 (54%) too low for metals' oxides. It orders only 24 of 35 clear pairs of films rightly, and wrongly makes nitride faster than silica in dilute HF, and Ge slower than Si in H₂O₂.", {"for": ["OH⁻", "H₃O⁺ (hydrolysis)", "F⁻", "HF₂⁻"], "about": "The continuum alone hydrates a small ion too weakly, so with few waters the separate reactants lie too high, by tens of kJ/mol where there are none, and the levels above them are too low. The barrier can still be much higher, with so little water to carry a proton or hydrate the group that leaves."}, {"for": ["OH⁻", "H₃O⁺ (hydrolysis)"], "about": "Water's own path also runs in such a bath, so a barrier above water's doesn't mean that this etchant slows the step."}], "members": [{"member": "water", "note": "Associative.", "ωB97M-V": 127.2, "PBE0-D3(BJ)": 125.9, "r²SCAN-D4": 121.7, "LC-ωPBE-D3(BJ)": 132.0, "CCSD(T)": 135.1, "ωB97M-V in C-PCM": 131.4}, {"member": "OH⁻", "note": "Associative.", "ωB97M-V": 38.5, "PBE0-D3(BJ)": 36.9, "r²SCAN-D4": 36.5, "LC-ωPBE-D3(BJ)": 41.9, "CCSD(T)": 37.9, "ωB97M-V in C-PCM": 37.1}, {"member": "H₃O⁺ (hydrolysis)", "note": "Associative.", "ωB97M-V": 92.1, "PBE0-D3(BJ)": 103.8, "r²SCAN-D4": 99.4, "LC-ωPBE-D3(BJ)": 97.2, "CCSD(T)": 97.7, "ωB97M-V in C-PCM": 90.4}, {"member": "HF", "note": "Associative.", "ωB97M-V": 95.1, "PBE0-D3(BJ)": 92.3, "r²SCAN-D4": 87.2, "LC-ωPBE-D3(BJ)": 94.8, "CCSD(T)": 104.7, "ωB97M-V in C-PCM": 99.2}, {"member": "F⁻", "note": "Associative.", "ωB97M-V": 67.9, "PBE0-D3(BJ)": 64.8, "r²SCAN-D4": 64.5, "LC-ωPBE-D3(BJ)": 72.2, "CCSD(T)": 66.1, "ωB97M-V in C-PCM": 67.4}, {"member": "HF₂⁻", "note": "Associative.", "ωB97M-V": 37.7, "PBE0-D3(BJ)": 42.5, "r²SCAN-D4": 37.3, "LC-ωPBE-D3(BJ)": 40.1, "CCSD(T)": 39.4, "ωB97M-V in C-PCM": 37.4}, {"member": "H₃PO₄", "note": "Associative.", "ωB97M-V": 61.0, "PBE0-D3(BJ)": 61.8, "r²SCAN-D4": 59.3, "LC-ωPBE-D3(BJ)": 56.9, "ωB97M-V in C-PCM": 60.1}], "agreement": {"margin": 4.0, "all methods": {"on_each_member's_sign": {"agree": 7, "disagree": 0}, "on_each_pair's_order": {"agree": 18, "disagree": 1, "too_close_to_tell": 2}}, "PBE0-D3(BJ) against ωB97M-V": {"on_each_member's_sign": {"agree": 7, "disagree": 0}, "on_each_pair's_order": {"agree": 18, "disagree": 0, "too_close_to_tell": 3}, "mean_difference": 1.21, "mean_absolute_difference_as_percent_of_the_mean_size": 5.0, "mean_absolute_difference_in_changes_between_members_as_percent_of_their_mean_size": 15.0}, "r²SCAN-D4 against ωB97M-V": {"on_each_member's_sign": {"agree": 7, "disagree": 0}, "on_each_pair's_order": {"agree": 19, "disagree": 0, "too_close_to_tell": 2}, "mean_difference": -1.94, "mean_absolute_difference_as_percent_of_the_mean_size": 5.4, "mean_absolute_difference_in_changes_between_members_as_percent_of_their_mean_size": 13.9}, "LC-ωPBE-D3(BJ) against ωB97M-V": {"on_each_member's_sign": {"agree": 7, "disagree": 0}, "on_each_pair's_order": {"agree": 19, "disagree": 0, "too_close_to_tell": 2}, "mean_difference": 2.23, "mean_absolute_difference_as_percent_of_the_mean_size": 4.7, "mean_absolute_difference_in_changes_between_members_as_percent_of_their_mean_size": 9.6}, "ωB97M-V in C-PCM against ωB97M-V": {"on_each_member's_sign": {"agree": 7, "disagree": 0}, "on_each_pair's_order": {"agree": 19, "disagree": 0, "too_close_to_tell": 2}, "mean_difference": 0.5, "mean_absolute_difference_as_percent_of_the_mean_size": 2.5, "mean_absolute_difference_in_changes_between_members_as_percent_of_their_mean_size": 7.1}, "CCSD(T) against ωB97M-V": {"on_each_member's_sign": {"agree": 6, "disagree": 0}, "on_each_pair's_order": {"agree": 13, "disagree": 0, "too_close_to_tell": 2}, "mean_difference": 3.73, "mean_absolute_difference_as_percent_of_the_mean_size": 5.9, "mean_absolute_difference_in_changes_between_members_as_percent_of_their_mean_size": 13.5}}}, {"quantity": "the path's highest free energy above the separate reactants at 25 °C, in kJ/mol", "methods_and_checks": ["Each cluster is a free molecule, whose name gives the bond that breaks after a dash, or as atoms 1 and 2 of its SMILES, and one step's rate isn't a film's etch rate. The functionals' values are def2-TZVPD single points by PySCF 2.15.1, in SMD water unless another continuum is named, on B3LYP-D4's structures, which a learned potential proposed, and with B3LYP-D4's vibrations. Any CCSD(T) is Psi4 1.11's DLPNO, with MP2's correction to the basis limit and ωB97M-V's solvation. The separate reactants are the cluster alone, and the etchant with its waters, each at 1 mol/L but for water, which is pure. Every method's barrier is along the path whose top is the lowest found by ωB97M-V, though it may start from a minimum beside that path, and every method's highest free energy is on that same path, which needn't be the lowest by the other methods. These calculations missed their check against measurements. ωB97M-V's barriers are 13 kJ/mol (17%) off on average for molecules in water, and order 49 of 53 clearly different pairs rightly, but its differences are about as far off as the measured ones are large. Against films' etch rates it's 27 kJ/mol (30%) off for Si, Ge and their compounds, and 44 (54%) too low for metals' oxides. It orders only 24 of 35 clear pairs of films rightly, and wrongly makes nitride faster than silica in dilute HF, and Ge slower than Si in H₂O₂.", {"for": ["OH⁻", "H₃O⁺ (hydrolysis)", "F⁻", "HF₂⁻"], "about": "The continuum alone hydrates a small ion too weakly, so with few waters the separate reactants lie too high, by tens of kJ/mol where there are none, and the levels above them are too low. The barrier can still be much higher, with so little water to carry a proton or hydrate the group that leaves."}, {"for": ["OH⁻", "H₃O⁺ (hydrolysis)"], "about": "Water's own path also runs in such a bath, so a barrier above water's doesn't mean that this etchant slows the step."}], "members": [{"member": "water", "ωB97M-V": 127.2, "PBE0-D3(BJ)": 125.5, "r²SCAN-D4": 121.0, "LC-ωPBE-D3(BJ)": 132.0, "CCSD(T)": 135.1, "ωB97M-V in C-PCM": 131.4}, {"member": "OH⁻", "ωB97M-V": -44.1, "PBE0-D3(BJ)": -46.9, "r²SCAN-D4": -52.2, "LC-ωPBE-D3(BJ)": -41.4, "CCSD(T)": -39.8, "ωB97M-V in C-PCM": -66.5}, {"member": "H₃O⁺ (hydrolysis)", "ωB97M-V": 85.7, "PBE0-D3(BJ)": 87.5, "r²SCAN-D4": 85.9, "LC-ωPBE-D3(BJ)": 88.0, "CCSD(T)": 92.5, "ωB97M-V in C-PCM": 69.8}, {"member": "HF", "ωB97M-V": 95.1, "PBE0-D3(BJ)": 91.7, "r²SCAN-D4": 83.1, "LC-ωPBE-D3(BJ)": 94.8, "CCSD(T)": 104.7, "ωB97M-V in C-PCM": 99.2}, {"member": "F⁻", "ωB97M-V": -13.9, "PBE0-D3(BJ)": -13.1, "r²SCAN-D4": -24.0, "LC-ωPBE-D3(BJ)": -1.4, "CCSD(T)": -18.2, "ωB97M-V in C-PCM": -9.8}, {"member": "HF₂⁻", "ωB97M-V": 20.9, "PBE0-D3(BJ)": 25.2, "r²SCAN-D4": 12.6, "LC-ωPBE-D3(BJ)": 31.3, "CCSD(T)": 22.8, "ωB97M-V in C-PCM": 21.8}, {"member": "H₃PO₄", "ωB97M-V": 61.0, "PBE0-D3(BJ)": 56.2, "r²SCAN-D4": 53.4, "LC-ωPBE-D3(BJ)": 56.9, "ωB97M-V in C-PCM": 55.9}], "agreement": {"margin": 4.0, "all methods": {"on_each_member's_sign": {"agree": 6, "disagree": 0, "too_close_to_tell": 1}, "on_each_pair's_order": {"agree": 20, "disagree": 0, "too_close_to_tell": 1}}, "PBE0-D3(BJ) against ωB97M-V": {"on_each_member's_sign": {"agree": 7, "disagree": 0}, "on_each_pair's_order": {"agree": 21, "disagree": 0}, "mean_difference": -0.829, "mean_absolute_difference_as_percent_of_the_mean_size": 4.4, "mean_absolute_difference_in_changes_between_members_as_percent_of_their_mean_size": 5.2}, "r²SCAN-D4 against ωB97M-V": {"on_each_member's_sign": {"agree": 7, "disagree": 0}, "on_each_pair's_order": {"agree": 20, "disagree": 0, "too_close_to_tell": 1}, "mean_difference": -7.44, "mean_absolute_difference_as_percent_of_the_mean_size": 11.7, "mean_absolute_difference_in_changes_between_members_as_percent_of_their_mean_size": 5.7}, "LC-ωPBE-D3(BJ) against ωB97M-V": {"on_each_member's_sign": {"agree": 6, "disagree": 0, "too_close_to_tell": 1}, "on_each_pair's_order": {"agree": 21, "disagree": 0}, "mean_difference": 4.04, "mean_absolute_difference_as_percent_of_the_mean_size": 8.3, "mean_absolute_difference_in_changes_between_members_as_percent_of_their_mean_size": 9.3}, "ωB97M-V in C-PCM against ωB97M-V": {"on_each_member's_sign": {"agree": 7, "disagree": 0}, "on_each_pair's_order": {"agree": 21, "disagree": 0}, "mean_difference": -4.3, "mean_absolute_difference_as_percent_of_the_mean_size": 12.7, "mean_absolute_difference_in_changes_between_members_as_percent_of_their_mean_size": 16.2}, "CCSD(T) against ωB97M-V": {"on_each_member's_sign": {"agree": 6, "disagree": 0}, "on_each_pair's_order": {"agree": 15, "disagree": 0}, "mean_difference": 4.37, "mean_absolute_difference_as_percent_of_the_mean_size": 9.0, "mean_absolute_difference_in_changes_between_members_as_percent_of_their_mean_size": 7.2}}}, {"quantity": "the free energy of the whole reaction with the neutral reagent, between separate molecules with no explicit water at 25 °C, in kJ/mol", "methods_and_checks": ["Each cluster is a free molecule, whose name gives the bond that breaks after a dash, or as atoms 1 and 2 of its SMILES, and one step's rate isn't a film's etch rate. The functionals' values are def2-TZVPD single points by PySCF 2.15.1, in SMD water unless another continuum is named, on B3LYP-D4's structures, which a learned potential proposed, and with B3LYP-D4's vibrations. Any CCSD(T) is Psi4 1.11's DLPNO, with MP2's correction to the basis limit and ωB97M-V's solvation. The separate reactants are the cluster alone, and the etchant with its waters, each at 1 mol/L but for water, which is pure.", "Against eight measured equilibria, ωB97M-V's net reactions are 28 kJ/mol (109%) too favourable for the four in which HF replaces a borate's OH, and 6 (47%) off on average for the rest.", {"for": ["HF"], "about": "Against the NBS tables (Wagman et al., J. Phys. Chem. Ref. Data 11, Suppl. 2, 1982), ωB97M-V in SMD hydrates a lone HF 14 kJ/mol (43%) too weakly, and a water 4 kJ/mol (16%) too strongly, which by itself makes the side with HF too high."}], "members": [{"member": "water", "ωB97M-V": 1.9, "PBE0-D3(BJ)": 2.2, "r²SCAN-D4": 1.5, "LC-ωPBE-D3(BJ)": 3.6, "CCSD(T)": 3.9, "ωB97M-V in C-PCM": 2.9}, {"member": "HF", "ωB97M-V": -26.9, "PBE0-D3(BJ)": -25.4, "r²SCAN-D4": -29.9, "LC-ωPBE-D3(BJ)": -23.7, "CCSD(T)": -26.3, "ωB97M-V in C-PCM": -23.3}, {"member": "H₃PO₄", "ωB97M-V": 15.3, "PBE0-D3(BJ)": 15.3, "r²SCAN-D4": 15.9, "LC-ωPBE-D3(BJ)": 15.0, "CCSD(T)": 15.6, "ωB97M-V in C-PCM": 17.3}], "agreement": {"margin": 4.0, "all methods": {"on_each_member's_sign": {"agree": 2, "disagree": 0, "too_close_to_tell": 1}, "on_each_pair's_order": {"agree": 3, "disagree": 0}}, "PBE0-D3(BJ) against ωB97M-V": {"on_each_member's_sign": {"agree": 2, "disagree": 0, "too_close_to_tell": 1}, "on_each_pair's_order": {"agree": 3, "disagree": 0}, "mean_difference": 0.6, "mean_absolute_difference_as_percent_of_the_mean_size": 4.1, "mean_absolute_difference_in_changes_between_members_as_percent_of_their_mean_size": 3.6}, "r²SCAN-D4 against ωB97M-V": {"on_each_member's_sign": {"agree": 2, "disagree": 0, "too_close_to_tell": 1}, "on_each_pair's_order": {"agree": 3, "disagree": 0}, "mean_difference": -0.933, "mean_absolute_difference_as_percent_of_the_mean_size": 9.1, "mean_absolute_difference_in_changes_between_members_as_percent_of_their_mean_size": 8.5}, "LC-ωPBE-D3(BJ) against ωB97M-V": {"on_each_member's_sign": {"agree": 2, "disagree": 0, "too_close_to_tell": 1}, "on_each_pair's_order": {"agree": 3, "disagree": 0}, "mean_difference": 1.53, "mean_absolute_difference_as_percent_of_the_mean_size": 11.8, "mean_absolute_difference_in_changes_between_members_as_percent_of_their_mean_size": 8.3}, "CCSD(T) against ωB97M-V": {"on_each_member's_sign": {"agree": 2, "disagree": 0, "too_close_to_tell": 1}, "on_each_pair's_order": {"agree": 3, "disagree": 0}, "mean_difference": 0.967, "mean_absolute_difference_as_percent_of_the_mean_size": 6.6, "mean_absolute_difference_in_changes_between_members_as_percent_of_their_mean_size": 4.0}, "ωB97M-V in C-PCM against ωB97M-V": {"on_each_member's_sign": {"agree": 2, "disagree": 0, "too_close_to_tell": 1}, "on_each_pair's_order": {"agree": 3, "disagree": 0}, "mean_difference": 2.2, "mean_absolute_difference_as_percent_of_the_mean_size": 15.0, "mean_absolute_difference_in_changes_between_members_as_percent_of_their_mean_size": 6.2}}}]}